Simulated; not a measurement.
{"formula": "ScHfAu4", "space_group": "P4/mmm", "property": "optical response and colour of a metal", "method": {"name": "r²SCAN", "program": "dft", "known_error": "In our tests on 21 metals, its reflectance near 633 nm missed the measured one by 4 percentage points in the median, but by 19 to 28 in copper, TiN and AuAl₂, and in an earlier test by 38 in VN."}, "notes": ["The spectrum is that of independent particles, without local fields or spin–orbit coupling. The free electrons' damping isn't calculated, but taken as 0.1 eV. The transitions between bands are smeared by 0.1 eV, and their lifetimes, which would smooth peaks and dips, are left out.", "A reflectance is a flat surface's at normal incidence, and the colour is that of its mirror reflection in daylight. They and ε are means over polarisations. The film is free-standing and has that mean ε, and the sunlight is AM1.5G. The sphere is far smaller than the wavelength, and a value for a range is a mean over photon energy.", "r²SCAN puts the filled d bands of Au too high, so any transitions from them begin too low, in a true metal by some tenths of an eV.", "The lowest plasmon is taken as the first energy at which ε₁ rises through zero with an ε₂ under 2, or under 5 if that zero is sharp. The strongest peak of energy loss can lie far higher. Over 8 eV ε₁ often grazes zero, so the plasmon can be many eV wide, and another zero could have counted. Its energy hasn't been tested against measurement."], "structure": {"cell": {"a": 3.551, "c": 8.709}, "sites": [["Sc", "1a", 0, 0, 0], ["Hf", "1d", 0.5, 0.5, 0.5], ["Au", "2g", 0, 0, 0.3348], ["Au", "2h", 0.5, 0.5, 0.165]], "relaxed_in": "r²SCAN", "starting_structure": "a calculated one from the Open Quantum Materials Database"}, "values": {"unscreened_plasma_energy_of_free_electrons_eV": 3.6, "least_unscreened_plasma_energy_over_polarisations_eV": 1.5, "polarisation_of_plasmon_and_onset": "across c", "lowest_plasmon_eV": 10.9, "interband_onset_eV": null, "reflectance_percent": {"450 nm": 49, "550 nm": 50, "633 nm": 47, "650 nm": 46}, "permittivity_at_633_nm": {"ε1": 13, "ε2": 18}, "interband_ε2": {"0.5 eV": 10, "0.75 eV": 12, "1 eV": 16, "1.25 eV": 18, "1.5 eV": 16, "2 eV": 19, "3 eV": 15, "5 eV": 12}, "colour_CIELAB": {"L*": 76, "a*": -3, "b*": 0, "C*": 3}, "sunlight_absorbed_by_an_opaque_piece_percent": 51, "daylight_through_a_10_nm_film_percent": 21, "width_of_hyperbolic_range_eV": 0.33, "absorption_of_a_small_sphere_in_water_um2_per_um3": {"400 to 700 nm": 12, "700 to 1350 nm": 5.1}, "mean_interband_ε2_from_800_to_2500_nm": 15}, "ground_state": {"method": "r²SCAN", "program": "dft", "energy_above_hull_meV_per_atom": 8, "magnetic_order": "none"}, "notes_on_the_results": {"notes": ["The free electrons' plasma energy is 3.60 eV (4.3 across c and 1.5 along c). The plasmon is given for light polarised across c, where the crystal conducts best. That polarisation's ε₁ first rises through zero at 0.87 eV, but with an ε₂ of 13 that is too damped to count as a plasmon. The lowest zero that is sharp, or has little loss, is the plasmon at 10.90 eV.", "Up to 8 eV, the mean ε₂ of the transitions between bands has local peaks of 18 at 1.2 eV, 22 at 2.3 eV and 14 at 5.4 eV. For light polarised across c, the ε₂ of the transitions between bands is already over 1 at 0.3 eV, the lowest energy that is looked at, so no onset is given. A clear window, in which it stays under 1 just above the plasmon, is looked for only where the plasmon lies under 5 eV.", "At 633 nm, depending on the polarisation, it reflects 46% across c and 49% along c, a contrast of 4 points by the unrounded values.", "Between 0.5 and 5 eV, a small sphere of it in water absorbs with its most prominent peak at 3.44 eV, where its cross-section for each volume is 31 μm² per μm³ and ε is −1.2 + 5.8i for the polarisation that absorbs most. The sphere's plasmon needs ε₁ near −3.5 and a small ε₂.", "From 0.35 eV to 0.68 eV the crystal is hyperbolic: ε₁ is negative for one polarisation and positive for another, and in both larger in size than ε₂. The loss matters least at 0.57 eV, where ε is −30 + 17i across c and 28 + 18i along c. Its lower end is set by the positive ε₁, and just beyond it ε is 20 + 20i along c. Its upper end is set by the negative ε₁, and just beyond it ε is −14 + 14i across c.", "The remaining notes are on the crystal's structure and ground state.", "The crystal lies 8 meV per atom above another structure of this formula, one built by analogy with a form of MgHfAu₄, in space group C2/m."]}, "run_times": {"this_property": ["r²SCAN single point with independent-particle optics (6 atoms, 576 k-points, 100 bands, k·p interpolation between the k-points): 78 s on 4 vCPUs (Intel Xeon)."]}}